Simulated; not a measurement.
{"formula": "Pd2TiSn", "space_group": "Fm-3m", "property": "relaxed structure and ground state", "method": {"name": "PBE", "program": "VASP 6.6.1", "in_general": "The crystal is relaxed with density functional theory in VASP, a plane-wave PAW code, using PBE, a GGA functional, with spin. DFT starts from a learned potential's guess (PET-MAD or PET-OMat) where that lies near the starting structure, and from the starting structure too where the guess goes far. A few collinear magnetic orders are tried wherever a moment survives, and the relaxation keeps the starting symmetry unless such an order lowers it. All this is at 0 K, for perfectly ordered crystals, without zero-point energy, spin–orbit coupling, a Hubbard U or long-range dispersion forces. VASP gives the energies, forces and stresses, and our own optimiser moves the atoms and the cell, with the stress corrected for the finite cutoff."}, "values": {"volume_Å3_per_atom": 16.92, "density_g_per_cm3": 9.31, "formation_energy_eV_per_atom": -0.593, "band_gap_eV": 0.0, "magnetic_order": "none"}, "structure": {"cell": {"a": 6.469}, "sites": [["Pd", "8c", 0.25, 0.25, 0.25], ["Ti", "4a", 0, 0, 0], ["Sn", "4b", 0.5, 0.5, 0.5]], "relaxed_in": "PBE", "starting_structure": "a calculated one from the Materials Cloud three-dimensional crystals database, as copied in the data set Massive Atomic Diversity", "before_relaxation": {"space_group": "Fm-3m", "cell": {"a": 6.374}, "sites": [["Pd", "8c", 0.25, 0.25, 0.25], ["Ti", "4a", 0, 0, 0], ["Sn", "4b", 0.5, 0.5, 0.5]]}}, "notes_on_the_results": {"notes": ["Relaxed Pd₂TiSn: space group Fm-3m, 4 atoms in the primitive cell, 16.92 Å³ per atom, 9.31 g/cm³", "Neighbours: Pd has 4 Ti at 2.80 Å, 4 Sn at 2.80 Å and 6 Pd at 3.23 Å. Ti has 8 Pd at 2.80 Å and 6 Sn at 3.23 Å. Sn has 8 Pd at 2.80 Å and 6 Ti at 3.23 Å.", "Formation energy: −0.593 eV per atom, from fcc Pd (space group Fm-3m, ferromagnetic in PBE, unlike the real metal), hcp Ti (space group P6_3/mmc) and grey Sn (space group Fd-3m).", "Magnetism: no moments. No lower state came from starting with parallel spins.", "Band gap (PBE): none, so it is a metal. The density of states at the Fermi level, averaged over about 0.1 eV, is 0.63 per eV per atom."]}, "run_times": {"this_calculation": ["VASP, PBE single point, 3 runs (4 atoms, light settings): from 14 s (4×4×4 k-mesh, spin-polarised) to 26 s (7×7×7 k-mesh, spin-polarised) on 16 vCPUs (AMD EPYC), summing to 60 s.", "The learned potential PET-OMat, finite-difference Hessian to precondition DFT's relaxation, 2 runs (4 atoms): 7 to 12 s each on 4 vCPUs.", "VASP, PBE relaxation, 2 runs (4 atoms): 35 s (7×7×7 k-mesh, 2 steps) and 41 s (12×12×12 k-mesh, 1 step) on 16 vCPUs (AMD EPYC).", "VASP, PBE single point with band energies (4 atoms, 9×9×9 k-mesh, bands at 72 k-points): 33 s on 16 vCPUs (AMD EPYC).", "Together these used 46 vCPU-minutes."]}}